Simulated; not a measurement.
{"formula": "Pd2Ge", "space_group": "I4/mmm", "property": "orbital make-up of the electronic states", "method": {"name": "r²SCAN, with Löwdin's projections of the states", "program": "our DFT code", "known_error": "In our tests on 61 crystals, our DFT code and VASP agreed within 0.05 eV on a centre and 1 point on a share nine times in ten, but another choice of orbitals often changes a share by 10 to 60% of itself, and typically moves a centre by 0.1 eV, or by 0.3 for an early metal's d and 0.7 for a metal's p."}, "notes": ["Our DFT code projects the states on free atoms' orbitals, made orthogonal by Löwdin's method, and our own script averages over energy, so counts and shares are approximate.", "A shell's centre is the mean energy of the middle 80% of its filled states, over all its element's atoms, and its marks are the means around their 10% and 90% points. Its count includes its share of the bonds, so a formally empty shell has one too.", "Energies are from the Fermi level, and states are counted down to −12 eV, or −17 for Ge 4s and Ge 4p. A shell may have gaps between its marks, so its centre is a mean and needn't be a level. Weight in a distant band can pull a mark far out, and the centre too.", "Densities of states are of both spins, and are converged to about 5%, except beside narrow peaks and in dips. Those at the Fermi level are averaged over about 0.1 eV, so beside a steep edge they take in its tail.", "The rest of the states lies in shells that aren't named, such as most elements' outer s, or in no orbital, as between the atoms. Most metals' empty p shells aren't projected on, so their neighbours' counts and shares take in part of that weight."], "values": {"filled_shells": {"Pd 4d": {"electrons_per_atom": 9.3, "centre_eV": -3.67, "lower_mark_eV": -5.5, "upper_mark_eV": -2.1}, "Ge 4s": {"electrons_per_atom": 1.4, "centre_eV": -9.56, "lower_mark_eV": -10.8, "upper_mark_eV": -2.3}, "Ge 4p": {"electrons_per_atom": 2.7, "centre_eV": -4.36, "lower_mark_eV": -6.1, "upper_mark_eV": -0.9}}, "states_at_the_fermi_level_per_eV_per_atom": 0.29, "mean_states_per_eV_per_atom_in_ranges_from_the_fermi_level": {"−1.5 to 0 eV": 0.3, "−0.3 to 0 eV": 0.28, "0 to 0.3 eV": 0.37, "0 to 1.5 eV": 0.44}, "shares_at_the_fermi_level_percent": {"Ge 4p": 44, "Pd 4d": 39, "Ge 4s": 6, "the rest": 12}, "states_at_the_fermi_level_per_eV_per_atom_of_its_element": {"Pd 4d": 0.17, "Ge 4s": 0.049, "Ge 4p": 0.38}}, "structure": {"cell": {"a": 3.997, "c": 6.173}, "sites": [["Pd", "4d", 0, 0.5, 0.25], ["Ge", "2a", 0, 0, 0]], "relaxed_in": "r²SCAN", "starting_structure": "a calculated one from the Alexandria database"}, "ground_state": {"method": "r²SCAN", "program": "our DFT code", "energy_above_hull_meV_per_atom": 79, "magnetic_order": "none"}, "notes_on_the_results": {"notes": ["Within 1.5 eV of the Fermi level the density of states, per eV and atom and averaged over about 0.1 eV, is highest (0.60) at +0.35 eV. Within 1.5 eV of the Fermi level it is lowest (0.26) at −1.00 eV.", "The remaining notes are on the crystal's structure and ground state.", "The crystal lies 79 meV per atom above another structure of this formula, one from the Materials Project in space group P-62m."]}, "run_times": {"this_property": ["Our DFT code, r²SCAN single point with density of states (3 atoms, 12×12×12 k-mesh, 21×21×21 k-mesh for the density of states): 20 s on 4 vCPUs (AMD EPYC)."]}}